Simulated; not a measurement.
{"formula": "Ba3Au2Ge2", "space_group": "Immm", "property": "electric field gradients and quadrupole couplings", "method": {"name": "r²SCAN", "program": "dft", "known_error": "These runs use's own PAW data, which differ from the ground state's."}, "notes": ["The gradients are for atoms at rest. Vzz is the tensor's principal value of largest size. A coupling is the size of eQVzz/h, for the isotope's tabulated quadrupole moment Q (Stone, IAEA, INDC(NDS)-0833, 2021). A site's number counts its element's sites in the structure's order.", "Spin–orbit coupling is left out, which can move the gradients at and beside Au. In our tests it moved some heavy elements' by next to nothing, and Bi's in Bi₂Se₃ by over half."], "caution": "Some of these results are doubtful; see the notes after them.", "structure": {"cell": {"a": 4.582, "b": 4.696, "c": 20.677}, "sites": [["Ba", "2a", 0, 0, 0], ["Ba", "4j", 0.5, 0, 0.3202], ["Au", "4j", 0.5, 0, 0.1408], ["Ge", "4i", 0, 0, 0.4424]], "relaxed_in": "r²SCAN", "starting_structure": "a calculated one from the Alexandria database"}, "values": {"sites": {"Ba1": {"Vzz_1e21_V_per_m2": 11.5, "asymmetry": 0.04, "isotope": "137Ba", "quadrupole_coupling_size_MHz": 65.4, "highest_NQR_line_MHz": 32.7}, "Ba2": {"Vzz_1e21_V_per_m2": 4.12, "asymmetry": 0.65, "isotope": "137Ba", "quadrupole_coupling_size_MHz": 23.5, "highest_NQR_line_MHz": 12.6}, "Au": {"Vzz_1e21_V_per_m2": 31.4, "asymmetry": 0.46, "Vzz_axis": "along a", "isotope": "197Au", "quadrupole_coupling_size_MHz": 416, "highest_NQR_line_MHz": 215}, "Ge": {"Vzz_1e21_V_per_m2": 4.85, "asymmetry": 0.6, "isotope": "73Ge", "quadrupole_coupling_size_MHz": 23.0, "highest_NQR_line_MHz": 3.71}}}, "ground_state": {"method": "r²SCAN", "program": "dft", "energy_above_hull_meV_per_atom": 83, "magnetic_order": "none"}, "notes_on_the_results": {"notes": ["By Löwdin's projections in the DFT code, Au's d orbitals hold 9.68 electrons, and dxy + dx²−y² − (dxz + dyz)/2 − dz² is −0.01, with z along the axis of Vzz. These counts move charge from anions to cations, so they compare only between sites with like neighbours, and to about 0.03 electron. A positive imbalance makes Vzz more positive, but uneven p orbitals, which aren't counted, often outweigh it.", "The gradient at Au is less sure than the known error says. Those of linear gold(I) were 11 to 38% too small, and those of square-planar gold(III) up to 1.9 mm/s off, most of all where the measured one is near zero.", "At Ba1, Ba2 and Ge, a coarser mesh of k-points may change the gradient by up to a quarter, or by 0.04 × 10²¹ V/m² where it is small."]}, "run_times": {"this_property": ["r²SCAN single point with electric field gradients (7 atoms, 1,944 k-points): 2.2 min on 4 vCPUs (Intel Xeon).", "r²SCAN single point with electric field gradients on a coarser k-mesh as a check (7 atoms, 945 k-points): 78 s on 4 vCPUs (Intel Xeon).", "r²SCAN single point (7 atoms, 432 k-points): 28 s on 4 vCPUs (AMD EPYC).", "Together these used 16 vCPU-minutes."]}}